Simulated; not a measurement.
{"series": "surface segregation, as the cover changes (dopant: Te; crystal: Si; face: (110))", "what_changes": "the cover", "about": "These values are gathered from the members' own records, and the series may have further members that aren't given here. A pair of members is compared in the methods that have both. The methods disagree on it if two put it in opposite orders, each by more than any stated margin, and it's otherwise too close to tell if one is within that margin. Signs are counted likewise. A percentage is null where the mean size is within the margin. Agreement between methods doesn't show that they're right.", "quantities": [{"quantity": "the segregation energy from a deep layer to the lowest site in the outermost layer of the atoms that it replaces, with any cover left in place, in eV", "methods_and_checks": ["Plane-wave PAW DFT on slabs in the DFT code, with no zero-point terms. The structures were relaxed with r²SCAN+rVV10, and any other method is a single point on those. This sort of step missed our check against measurements. Against 6 measured segregation enthalpies on Si(001) and Ge(001), r²SCAN+rVV10 was off by 0.29 eV on average (53% of their mean size), and too low in 4. On the same structures the error was 0.30 eV (53%) in HSE06-D3(BJ), 0.26 eV (47%) in rev-vdW-DF2, 0.28 eV (51%) in RPBE. Of 9 differences over 0.3 eV between those cases, r²SCAN+rVV10 had the right sign in 8, and was off by 0.39 eV (72%) on average. The references are all one laboratory's, from growth that may not have reached equilibrium, and no compound was checked. RPBE has no dispersion term, so can put a state that dispersion binds, as it does a large adsorbed molecule, far too high. The methods' agreement is therefore also counted without it. "], "members": [{"member": "Cl", "r²SCAN+rVV10": -1.23, "HSE06-D3(BJ)": -1.18, "rev-vdW-DF2": -1.24, "RPBE": -1.33}, {"member": "H", "note": "Its own record lists a doubt.", "r²SCAN+rVV10": 0.98, "HSE06-D3(BJ)": 0.92, "rev-vdW-DF2": 0.96, "RPBE": 1.01}], "agreement": {"margin": 0.03, "all methods but RPBE": {"on_each_member's_sign": {"agree": 2, "disagree": 0}, "on_each_pair's_order": {"agree": 1, "disagree": 0}}, "all methods": {"on_each_member's_sign": {"agree": 2, "disagree": 0}, "on_each_pair's_order": {"agree": 1, "disagree": 0}}, "HSE06-D3(BJ) against r²SCAN+rVV10": {"on_each_member's_sign": {"agree": 2, "disagree": 0}, "on_each_pair's_order": {"agree": 1, "disagree": 0}, "mean_difference": -0.005, "mean_absolute_difference_as_percent_of_the_mean_size": 5.0, "mean_absolute_difference_in_changes_between_members_as_percent_of_their_mean_size": 5.0}, "rev-vdW-DF2 against r²SCAN+rVV10": {"on_each_member's_sign": {"agree": 2, "disagree": 0}, "on_each_pair's_order": {"agree": 1, "disagree": 0}, "mean_difference": -0.015, "mean_absolute_difference_as_percent_of_the_mean_size": 1.4, "mean_absolute_difference_in_changes_between_members_as_percent_of_their_mean_size": 0.5}, "RPBE against r²SCAN+rVV10": {"on_each_member's_sign": {"agree": 2, "disagree": 0}, "on_each_pair's_order": {"agree": 1, "disagree": 0}, "mean_difference": -0.035, "mean_absolute_difference_as_percent_of_the_mean_size": 5.9, "mean_absolute_difference_in_changes_between_members_as_percent_of_their_mean_size": 5.9}}}, {"quantity": "the segregation energy from a deep layer to the lowest site in the second outermost layer of the atoms that it replaces, with any cover left in place, in eV", "methods_and_checks": ["Plane-wave PAW DFT on slabs in the DFT code, with no zero-point terms. The structures were relaxed with r²SCAN+rVV10, and any other method is a single point on those. This sort of step missed our check against measurements. Against 6 measured segregation enthalpies on Si(001) and Ge(001), r²SCAN+rVV10 was off by 0.29 eV on average (53% of their mean size), and too low in 4. On the same structures the error was 0.30 eV (53%) in HSE06-D3(BJ), 0.26 eV (47%) in rev-vdW-DF2, 0.28 eV (51%) in RPBE. Of 9 differences over 0.3 eV between those cases, r²SCAN+rVV10 had the right sign in 8, and was off by 0.39 eV (72%) on average. The references are all one laboratory's, from growth that may not have reached equilibrium, and no compound was checked. RPBE has no dispersion term, so can put a state that dispersion binds, as it does a large adsorbed molecule, far too high. The methods' agreement is therefore also counted without it. "], "members": [{"member": "Cl", "r²SCAN+rVV10": -0.24, "HSE06-D3(BJ)": -0.21, "rev-vdW-DF2": -0.37, "RPBE": -0.44}, {"member": "H", "note": "Its own record lists a doubt.", "r²SCAN+rVV10": -0.17, "HSE06-D3(BJ)": -0.2, "rev-vdW-DF2": -0.22, "RPBE": -0.3}], "agreement": {"margin": 0.03, "all methods but RPBE": {"on_each_member's_sign": {"agree": 2, "disagree": 0}, "on_each_pair's_order": {"agree": 0, "disagree": 0, "too_close_to_tell": 1}}, "all methods": {"on_each_member's_sign": {"agree": 2, "disagree": 0}, "on_each_pair's_order": {"agree": 0, "disagree": 0, "too_close_to_tell": 1}}, "HSE06-D3(BJ) against r²SCAN+rVV10": {"on_each_member's_sign": {"agree": 2, "disagree": 0}, "on_each_pair's_order": {"agree": 0, "disagree": 0, "too_close_to_tell": 1}, "mean_difference": 0.0, "mean_absolute_difference_as_percent_of_the_mean_size": 14.6, "mean_absolute_difference_in_changes_between_members_as_percent_of_their_mean_size": 85.7}, "rev-vdW-DF2 against r²SCAN+rVV10": {"on_each_member's_sign": {"agree": 2, "disagree": 0}, "on_each_pair's_order": {"agree": 1, "disagree": 0}, "mean_difference": -0.09, "mean_absolute_difference_as_percent_of_the_mean_size": 43.9, "mean_absolute_difference_in_changes_between_members_as_percent_of_their_mean_size": 114.3}, "RPBE against r²SCAN+rVV10": {"on_each_member's_sign": {"agree": 2, "disagree": 0}, "on_each_pair's_order": {"agree": 1, "disagree": 0}, "mean_difference": -0.165, "mean_absolute_difference_as_percent_of_the_mean_size": 80.5, "mean_absolute_difference_in_changes_between_members_as_percent_of_their_mean_size": 100.0}}}, {"quantity": "the segregation energy from a deep layer to a bare top site, whose covering atom goes to the gas as half a molecule, in eV", "methods_and_checks": ["Plane-wave PAW DFT on slabs in the DFT code, with no zero-point terms. The structures were relaxed with r²SCAN+rVV10, and any other method is a single point on those. This sort of step missed our check against measurements. Against 6 measured segregation enthalpies on Si(001) and Ge(001), r²SCAN+rVV10 was off by 0.29 eV on average (53% of their mean size), and too low in 4. On the same structures the error was 0.30 eV (53%) in HSE06-D3(BJ), 0.26 eV (47%) in rev-vdW-DF2, 0.28 eV (51%) in RPBE. Of 9 differences over 0.3 eV between those cases, r²SCAN+rVV10 had the right sign in 8, and was off by 0.39 eV (72%) on average. The references are all one laboratory's, from growth that may not have reached equilibrium, and no compound was checked. RPBE has no dispersion term, so can put a state that dispersion binds, as it does a large adsorbed molecule, far too high. The methods' agreement is therefore also counted without it. "], "members": [{"member": "Cl", "note": "The program warned of one of its states in HSE06-D3(BJ).", "r²SCAN+rVV10": -0.15, "HSE06-D3(BJ)": -0.2, "rev-vdW-DF2": -0.18, "RPBE": -0.68}, {"member": "H", "note": "Its own record lists a doubt. The program warned of one of its states in HSE06-D3(BJ).", "r²SCAN+rVV10": -1.34, "HSE06-D3(BJ)": -1.32, "rev-vdW-DF2": -1.24, "RPBE": -1.34}], "agreement": {"margin": 0.03, "all methods but RPBE": {"on_each_member's_sign": {"agree": 2, "disagree": 0}, "on_each_pair's_order": {"agree": 1, "disagree": 0}}, "all methods": {"on_each_member's_sign": {"agree": 2, "disagree": 0}, "on_each_pair's_order": {"agree": 1, "disagree": 0}}, "HSE06-D3(BJ) against r²SCAN+rVV10": {"on_each_member's_sign": {"agree": 2, "disagree": 0}, "on_each_pair's_order": {"agree": 1, "disagree": 0}, "mean_difference": -0.015, "mean_absolute_difference_as_percent_of_the_mean_size": 4.7, "mean_absolute_difference_in_changes_between_members_as_percent_of_their_mean_size": 5.9}, "rev-vdW-DF2 against r²SCAN+rVV10": {"on_each_member's_sign": {"agree": 2, "disagree": 0}, "on_each_pair's_order": {"agree": 1, "disagree": 0}, "mean_difference": 0.035, "mean_absolute_difference_as_percent_of_the_mean_size": 8.7, "mean_absolute_difference_in_changes_between_members_as_percent_of_their_mean_size": 10.9}, "RPBE against r²SCAN+rVV10": {"on_each_member's_sign": {"agree": 2, "disagree": 0}, "on_each_pair's_order": {"agree": 1, "disagree": 0}, "mean_difference": -0.265, "mean_absolute_difference_as_percent_of_the_mean_size": 35.6, "mean_absolute_difference_in_changes_between_members_as_percent_of_their_mean_size": 44.5}}}]}